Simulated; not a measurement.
{"film": "Ru", "face": "Ru(10-15)", "precursor": "Ru(C6H6)(chd)", "co_reactants": ["H2O"], "abbreviations": {"chd": "1,3-cyclohexadiene, C6H8", "C6H6": "benzene, C6H6"}, "about": "A calculated cycle of thermal atomic layer deposition (ALD), in growth on one face of the film itself, so it says nothing of nucleation on another material. Its values are calculated, and use a measurement only where they say so. The precursor and the process may never have been tried, and volatility wasn't calculated. * marks an adsorbed species, (g) a gas and (s) a solid. Formulas show which atoms are joined, and no multiple bonds.", "caveat": "In rev-vdW-DF2's tests of this slab with Cl, CO and an adatom, a finer k-mesh than the energies' moved an energy of adsorption by up to 0.01 eV (0.6%), a wider cell (where the site was the same) by 0.01 eV (0.6%), and more held layers by 0.13 eV (7.0%), where the percentages are of those energies' mean size.", "series": ["Thermal ALD on Ru(10-15) with H2O, in which the metal's precursor changes", "Thermal ALD on Ru(10-15) from Ru(C6H6)(chd), in which the co-reactant changes", "Thermal ALD from Ru(C6H6)(chd) and H2O, in which the film or its face changes"], "conditions": "Ru(C6H6)(chd) at 10 Pa for 2 s, then H2O at 100 Pa for 10 s, each followed by 5 s in vacuum.", "method": {"slab": "The slab was cut from the crystal at rev-vdW-DF2's lattice (a = 2.711, c = 4.276 Å), and is 7.2 Å thick, with its lowest 50% of atoms held. It has narrow (0001) terraces, between steps of both close-packed sorts.", "dft": "Plane-wave PAW DFT in our DFT code. Each adsorbed fragment and each step was calculated alone on a slab about 11 to 14 Å wide. Learned potentials proposed poses and paths, and rev-vdW-DF2 gave the structures and the adsorbates' harmonic vibrations. r²SCAN+rVV10, optB88-vdW and RPBE are single points on those. optB88-vdW is close kin to rev-vdW-DF2, so their agreement shows little. RPBE has no dispersion, and can leave a molecule unbound on those structures, which acts as a false barrier to its landing, so its kinetics means little for bulky precursors.", "network": "The steps were listed by rule: the loss of each ligand, the scissions of small fragments, chosen transfers of H and of ligands, and the ways to volatile products. A step outside that list may be faster. A metal complex or silane that any of our cycles doses is taken only in the pose in which it lands, even where a step makes it on the face. Some have a form that is lower by 0.2 to about 2 eV, so such a step can be far too slow. A larger ligand breaks down only by the one or two routes that a rough search with the learned potential PET-MAD found easiest, and takes H in one order. That choice matters: for one Ru precursor, adding other cycles' carbon fragments cut the growth 7 to 600 times, and the precursor's own deposition thousands of times.", "rates": "Harmonic transition-state theory, on the adsorbates' own modes less a saddle's lowest, with those under 50 cm⁻¹ raised to that, and ideal gases with their full entropy. There's no tunnelling, and equivalent paths count once. Diffusion and a molecule's landing in its adsorbed state are assumed to have no barrier. An atom joins or leaves a solid, with no barrier, as a bare adatom. On a flat face a lone one usually lies well above the solid, so the last ligand may leave more easily at a real step or island. A metal atom can also do so with one of the face's O, as at a kink, and in a further run with one halogen. Either can give etching, which may or may not be real. Where DFT's layers of a compound film's own elements, or of Al or Zn, gather into islands, atoms also pass straight between those and the solids, which can speed etching as well as growth, though a step's values are a lone adatom's. Other atoms first have to leave theirs.", "simulation": "Our own mean-field rate equations, with 15 sites a nm² and nothing fitted to measurements, ran from the clean face for up to 100 cycles. Residues can go on building up for thousands, so even a growth that isn't marked as still changing may later fall, or stop. By-products never return, one with a metal, Si or B but no C or H leaves no faster than its vapour pressure in that functional allows (where it isn't also a reactant, and the calculated solids and 100 Pa of O2 can make it up; RPBE's is often many powers of ten above the others', and can give false etching), and the face keeps its structure. In a cycle, residues stay on top and block the face, and a solid that their chemical potentials favour is only noted. The precursor was also run by itself, on the steps that all its cycles on this face share, and once more with its metal's carbides, nitrides, oxides and phosphides free to grow and one atomic layer of the film within reach. Any carbon of its own can also become graphite, with no barrier, in a third such run, and in no other. In those three its own O, and its N except on a nitride, are crowded as its other fragments are. No other solid has a surface of its own, so the model can miss the growth of an oxide that ends a real window. The cycles ended sooner only where they repeated exactly, or were very slow to integrate. Any others are marked as still changing if their deposit varied by over 5% plus 0.005 atoms a nm² in the last 30, unless they swing. A swing's mean can depend on the time steps. Bare foreign adatoms that are under 1e-20 a site name no solid, unless the face also holds islands of them, or bare carbon chains.", "crowding": "A fragment's binding weakens as in DFT's layers of it, or of one with the same two or more atoms other than H, and steeply beyond the densest, which a small cell can make too sharp for a large ligand. Any other, and NH3, is raised by the layer's spreading pressure times its van der Waals footprint, and if it's volatile by at most its binding. Any attraction in DFT's layers is left out, unless single atoms gather into islands. A gas with a calculated vapour pressure counts as volatile above 1e-4 Pa, a sharp switch that can itself start or stop the growth. Only this cycle's own layers lend their curves, so another cycle on this face may crowd the same fragment differently. A molecule that may lie on top of the layer takes almost no room, so one that evaporates slowly can pile up past a layer. A metal complex's saddle is raised as its reactants are, and any other by the mean of its two sides. There are no hydrogen bonds between unlike species, so NH3 and H2O are hindered too much. In 5678 of our rev-vdW-DF2 calculations of a fragment or a saddle in a layer of another, made after this rule was chosen, the mean rise was 0.52 eV, and 0.80 eV by this rule, whose mean error was 0.50 eV (77% of the rises' mean size). 40% of those layers were of O, CO, Cl or F, and 75% on pure metals. A full layer can jam, since a step's products need their whole size in it, which can give a false lack of growth. Growth can be very sensitive to those sizes: making one residue 7% smaller cut one cycle's a hundredfold, and giving fragments that differ only in H their own sizes, in place of one, moved some onsets by over 200 K, in several functionals alike. The model also assumes that H crowds only H, that bare metal atoms crowd only each other, that a co-reactant's own O, N, halogen, Si, B, Al or Zn species crowd only each other (but for O beside a halide or oxide precursor), and that all the rest crowd each other. In DFT's layers those groups do crowd each other. The assumption stands in for a real layer's defects and for reactions on top of it, so the groups' amounts can add up to more than a real face holds. One further run has a single group. Where a layer was calculated in two cells, and its lone fragment binds more strongly in the wider one than in the narrower, that gain is left out, as is any smaller repulsion."}, "checks_against_measurements": ["This model missed our pass mark against published processes (70% of each outcome right, and temperatures within 50 K, better than guessing their median and 75% in order). So did an earlier version, whose cases guided its changes. It ran at its own doses, on flat faces, and is fitted to no case, but wasn't built blind to any. Growth counted, self-limited or not, at any temperature that the paper tried, unless one foreign solid stayed favoured. The figures are rev-vdW-DF2's. Its new cases are too few for a pass. Of 6 processes that grew the metal, it grew it in 3, but all of those are just old cases with one more dose. In 6 that grew an oxide or a nitride, it grew no metal, but nothing else either. For 7 precursors, its temperatures of decomposition were a mean 219 K from the published ones (42% of the absolute temperature; +162 K with its sign), or 120 K (23%; +40 K) if their carbon can become graphite, against 85 K for guessing their median. Many of the published ones are only upper bounds, and one is disputed. On the old cases, which are no test of the changes, it grew the metal in 19 of the 24 that did (RPBE in 4, and rev-vdW-DF2 in 2 if every adsorbate crowds every other), and wrongly in 3 of the 11 that didn't. It was off by 78 K (16%; +58 K) in 18 lowest reported temperatures of growth, against 47 K for guessing, and by 267 K (50%; +255 K) in 8 of decomposition, or 126 K (24%; +37 K) with graphite, against 86 K. Temperatures outside 50 to 650 °C count as those ends, and without graphite 9 of the 15 precursors didn't decompose below 650 °C. Most of the processes that grew the metal burn the ligands of Ru, Rh or Ir, and none confirms the model's growth from a chloride, or of a silicide or an aluminide.", "Against the tabulated enthalpies of 26 whole reactions of 12 precursors (halides, carbonyls and RuO₄), for each molecule of precursor, the mean absolute error was 1.57 eV (47% of the mean size) in rev-vdW-DF2, 1.59 (47%) in r²SCAN+rVV10, 1.94 (57%) in optB88-vdW and 1.76 (52%) in RPBE. Every one was too far uphill in every method, so the methods' spread doesn't show this error. VASP repeated three of them in all but RPBE, and was a further 0.05 to 0.36 eV uphill (2% to 13% of the error). In rev-vdW-DF2, 93 differences between them of over 0.3 eV (5.1 on average) were 15% off, and 95% had the right sign. So rev-vdW-DF2 missed our pass mark (0.5 eV and 15%). For 3 that burn two precursors' ligands, the mean absolute error was 5.53 eV (8.9% of the mean size) in rev-vdW-DF2, 4.46 (7.1%) in r²SCAN+rVV10, 5.67 (9.1%) in optB88-vdW and 4.88 (7.8%) in RPBE. So rev-vdW-DF2 missed our pass mark (the same).", "Against 15 barriers of small molecules on Ru, Rh, Ir and NiAl, derived from measurements (three are those of functionals that match molecular beams, one of them RPBE), the mean absolute error was 0.41 eV (46% of the mean size) in rev-vdW-DF2, 0.50 (55%) in r²SCAN+rVV10, 0.35 (39%) in optB88-vdW and 0.16 (18%) in RPBE. On average rev-vdW-DF2 put the 7 from the gas 0.56 eV (77%) too low, the 5 splittings on the surface 0.29 eV (31%) too low and the 3 recombinations 0.28 eV (22%) too high. In rev-vdW-DF2, 29 differences between them of over 0.2 eV (0.87 on average) were 58% off, and 86% had the right sign. So rev-vdW-DF2 missed our pass mark (0.2 eV and 25%, with differences under 50% off and 85% right in sign). RPBE met it. Trends between faces are barely tested. No measured case had a halogen, a precursor or a large ligand, or was on Mo or a silicide.", "Against 9 binding energies of H, O and small molecules on Ru, Rh and Ir, derived from measurements, the mean absolute error was 0.33 eV (29% of the mean size) in rev-vdW-DF2, 0.49 (43%) in r²SCAN+rVV10, 0.33 (29%) in optB88-vdW and 0.29 (25%) in RPBE. In rev-vdW-DF2, all of them were too strong. RPBE's error is mostly that of NH₃ and two alkanes, which it binds too weakly or not at all. In rev-vdW-DF2, 7 differences between them of over 0.2 eV (0.61 on average) were 25% off, and 100% had the right sign. So rev-vdW-DF2 missed our pass mark (0.2 eV and 25%, with differences under 50% off and 85% right in sign). Trends between faces are barely tested. No measured case had a halogen, a precursor or a large ligand, or was on Mo or a compound."], "this_network": {"fragments": 57, "steps": {"with a saddle": 81, "with no saddle on their lowest proposed path": 2}, "layers": 12}, "how_steps_are_given": "Each functional's list is the reaction energy and the barrier (electronic, in eV), and log10 of the rate constant per second at 200, 300 and 400 °C. All are for the bare face, and count from reactants that lie apart, so crowding changes them. A rate is the constant times each reactant's coverage, and a landing's is for one site at its dose's pressure. The bonds and the prefactor are rev-vdW-DF2's, and the prefactor goes with the electronic barrier at 300 °C. The lists of fastest steps rank only scissions, chosen transfers and desorption, and not additions or most other reverse steps, which may be faster.", "cycle": {"simulation": "rev-vdW-DF2's at 300 °C", "outcome": "self-limited growth", "its last cycle's balance for each Ru atom, to two figures, without traces but with side reactions, which an endless supply of gas can make huge": "Ru(C6H6)(chd)(g) + 1.5 H2O(g) → Ru(s) + 0.25 chd(g) + 1.6 C6H6(g) + 0.77 CO2(g) + 2.7 H2(g)", "route": "One closed route along that cycle's net flows, for one unit of Ru. Others run beside it, so its net reaction needn't be the balance. On balance this route takes up no H2O.", "net": {"reaction": "Ru(C6H6)(chd)(g) → Ru(s) + 2 C6H6(g) + H2(g)", "electronic energy, and free energy at 200, 300 and 400 °C with each gas at 1 bar, in eV": {"rev-vdW-DF2": [-1.04, -2.57, -2.84, -3.11], "r²SCAN+rVV10": [-0.88, -2.41, -2.68, -2.95], "optB88-vdW": [-1.18, -2.71, -2.98, -3.25], "RPBE": [-1.33, -2.86, -3.13, -3.41]}, "agreement": "The functionals agree on the sign at 300 °C, where they differ by up to 0.45 eV, or 15% of its mean size.", "by_other_methods": {"about": "Enthalpy at 298 K, partly from measurement. The gases and the solid's free atoms are in each method, in Gaussians, with rev-vdW-DF2's vibrations. The atoms condense by their elements' measured enthalpies of sublimation (CRC Handbook, 2000), and a compound forms from its elements in rev-vdW-DF2. It has no spin–orbit coupling, whose lowering of a heavy atom would put deposition further downhill. No rate or simulation uses it. Against the tabulated enthalpies of 12 reductions of gaseous halides and oxides by H₂, the mean absolute error was 0.46 eV (20% of the mean size) in ωB97M-V, 0.55 (23%) in ωB97M(2) and 0.35 (15%) in CCSD(T). So ωB97M-V missed our pass mark (0.5 eV and 15%). On the 26 reactions by which the slabs' methods were checked, the mean absolute error was 0.72 eV (21% of the mean size) in ωB97M-V, 0.85 (25%) in ωB97M(2) and 0.32 (9.4%) in CCSD(T). On the 3 that burn ligands, the mean absolute error was 1.68 eV (2.7% of the mean size) in ωB97M-V, 1.68 (2.7%) in ωB97M(2) and 0.32 (2.1%) in CCSD(T) (on the 1 that gave a value). No scored case had Rh or Ir.", "enthalpy_at_25_°C_eV": {"CCSD(T)": -0.82, "ωB97M-V": -1.44, "ωB97M(2)": -0.48}}}, "doses": [{"dose": "Ru(C6H6)(chd)", "sum": "Ru(C6H6)(chd)(g) → Ru(s) + 2 C6H6(g) + H2(g)", "steps": [{"step": "Ru(C6H6)(chd)(g) → Ru(C6H6)(chd)*", "rev-vdW-DF2": [-4.08, 0.0, 3.7, 3.7, 3.6], "r²SCAN+rVV10": [-4.68, 0.0, 3.7, 3.7, 3.6], "optB88-vdW": [-3.79, 0.0, 3.7, 3.7, 3.6], "RPBE": [-1.02, 0.0, 3.7, 3.7, 3.6]}, {"step": "Ru(C6H6)(chd)* → Ru(chd)* + C6H6*", "note": "Its lowest proposed path had no saddle. Any further barrier is the height of a pose on that path over the lowest one.", "rev-vdW-DF2": [-1.95, 12.1, 12.4, 12.5], "r²SCAN+rVV10": [-2.04, 0.22, 11.1, 11.5, 11.8], "optB88-vdW": [-2.05, 0.0, 13.0, 13.1, 13.1], "RPBE": [-2.18, 0.0, 13.0, 13.1, 13.1], "log10_prefactor": 13.4}, {"step": "Ru(chd)* → Ru(cyclo[CH2CHCHCHCHCH])* + H*", "rev-vdW-DF2": [-0.43, 0.28, 10.6, 11.0, 11.3], "r²SCAN+rVV10": [-0.45, 0.31, 10.3, 10.7, 11.1], "optB88-vdW": [-0.43, 0.3, 10.3, 10.8, 11.1], "RPBE": [-0.41, 0.3, 10.4, 10.8, 11.1], "bonds_at_the_saddle": "C–H 1.40 Å", "log10_prefactor": 13.4}, {"step": "Ru(cyclo[CH2CHCHCHCHCH])* → Ru* + cyclo[CH2CHCHCHCHCH]*", "note": "Its top is the highest of several saddles.", "rev-vdW-DF2": [0.04, 1.11, 1.4, 3.4, 4.7], "r²SCAN+rVV10": [0.03, 1.23, 0.2, 2.4, 3.9], "optB88-vdW": [0.03, 1.13, 1.3, 3.3, 4.6], "RPBE": [0.06, 1.47, -2.4, 0.2, 2.1], "bonds_at_the_saddle": "Ru–C 3.00 Å", "log10_prefactor": 13.1}, {"step": "cyclo[CH2CHCHCHCHCH]* → C6H6* + H*", "rev-vdW-DF2": [-0.55, 0.32, 10.6, 10.9, 11.2], "r²SCAN+rVV10": [-0.59, 0.34, 10.3, 10.7, 11.0], "optB88-vdW": [-0.48, 0.42, 9.5, 10.0, 10.5], "RPBE": [-0.33, 0.55, 8.1, 8.9, 9.5], "bonds_at_the_saddle": "C–H 1.42 Å", "log10_prefactor": 13.7}, {"step": "C6H6* → C6H6(g)", "times": "2", "rev-vdW-DF2": [2.53, 2.53, -10.4, -5.7, -2.5], "r²SCAN+rVV10": [2.88, 2.88, -14.1, -8.8, -5.1], "optB88-vdW": [2.37, 2.37, -8.6, -4.2, -1.2], "RPBE": [0.93, 0.93, 6.7, 8.4, 9.5], "log10_prefactor": 16.6}, {"step": "2 H* → H2*, with no saddle by assumption", "note": "Many starts of H2* fell apart as they relaxed on the learned potential PET-MAD, so the simulation lets it split and rejoin with no saddle, beside any path that has one. DFT didn't test that.", "reaction_energy_eV": {"rev-vdW-DF2": 0.68, "r²SCAN+rVV10": 0.75, "optB88-vdW": 0.67, "RPBE": 0.64}}, {"step": "H2* → H2(g)", "rev-vdW-DF2": [0.61, 0.61, 7.9, 9.0, 9.7], "r²SCAN+rVV10": [0.76, 0.76, 6.3, 7.6, 8.5], "optB88-vdW": [0.55, 0.55, 8.5, 9.5, 10.1], "RPBE": [0.41, 0.41, 10.0, 10.7, 11.1], "log10_prefactor": 14.3}, {"step": "Ru* → Ru(s)", "reaction_energy_eV": {"rev-vdW-DF2": -0.42, "r²SCAN+rVV10": -0.42, "optB88-vdW": -0.39, "RPBE": -0.36}}]}]}, "competing_reactions": {"fastest_steps_of_each_reactant_and_ligand": {"Ru(C6H6)(chd)*": [{"step": "Ru(C6H6)(chd)* → Ru(chd)* + C6H6*", "values": "as above"}, {"step": "Ru(C6H6)(chd)* → Ru(cyclo[CCHCHCHCHCH])(chd)* + H*", "rev-vdW-DF2": [-1.94, 0.24, 11.7, 12.0, 12.2], "r²SCAN+rVV10": [-2.05, 0.24, 11.6, 11.9, 12.1], "optB88-vdW": [-1.95, 0.28, 11.2, 11.6, 11.8], "RPBE": [-1.9, 0.28, 11.2, 11.6, 11.8], "bonds_at_the_saddle": "C–H 1.56 Å", "log10_prefactor": 14.0}, {"step": "Ru(C6H6)(chd)* → Ru(C6H6)* + chd*", "note": "Its top is the highest of several saddles.", "rev-vdW-DF2": [-2.12, 0.35, 9.8, 10.3, 10.7], "r²SCAN+rVV10": [-2.17, 0.41, 9.0, 9.7, 10.2], "optB88-vdW": [-2.32, 0.22, 11.1, 11.4, 11.6], "RPBE": [-2.54, 0.39, 9.3, 10.0, 10.4], "bonds_at_the_saddle": "Ru–C 2.94 Å", "log10_prefactor": 13.3}, {"step": "Ru(C6H6)(chd)* → Ru(C6H6)(chd)(g)", "rev-vdW-DF2": [4.08, 4.08, -25.9, -18.1, -12.7], "r²SCAN+rVV10": [4.68, 4.68, -32.3, -23.5, -17.3], "optB88-vdW": [3.79, 3.79, -22.8, -15.6, -10.6], "RPBE": [1.02, 1.02, 6.6, 8.7, 10.1], "log10_prefactor": 17.7}], "H2O*": [{"step": "H2O* → OH* + H*", "rev-vdW-DF2": [-0.83, 0.5, 8.8, 9.4, 9.8], "r²SCAN+rVV10": [-0.91, 0.54, 8.4, 9.0, 9.5], "optB88-vdW": [-0.84, 0.55, 8.3, 9.0, 9.5], "RPBE": [-0.77, 0.69, 6.8, 7.7, 8.4], "bonds_at_the_saddle": "O–H 1.33 Å", "log10_prefactor": 13.8}, {"step": "H2O* + O* → 2 OH*", "rev-vdW-DF2": [-0.44, 0.48, 7.6, 8.2, 8.7], "r²SCAN+rVV10": [-0.48, 0.53, 7.1, 7.8, 8.4], "optB88-vdW": [-0.46, 0.45, 7.9, 8.5, 8.9], "RPBE": [-0.44, 0.71, 5.1, 6.2, 7.0], "bonds_at_the_saddle": "O–H 1.22 Å, H–O 1.23 Å", "log10_prefactor": 12.5}, {"step": "H2O* → H2O(g)", "rev-vdW-DF2": [0.84, 0.84, 6.6, 8.0, 9.0], "r²SCAN+rVV10": [1.0, 1.0, 4.9, 6.6, 7.8], "optB88-vdW": [0.83, 0.83, 6.7, 8.1, 9.0], "RPBE": [0.41, 0.41, 11.2, 11.8, 12.2], "log10_prefactor": 15.4}], "chd*": [{"step": "chd* → cyclo[CH2CHCHCHCHCH]* + H*", "rev-vdW-DF2": [-0.41, 0.24, 11.3, 11.6, 11.7], "r²SCAN+rVV10": [-0.49, 0.23, 11.4, 11.6, 11.8], "optB88-vdW": [-0.36, 0.32, 10.4, 10.8, 11.1], "RPBE": [-0.31, 0.35, 10.1, 10.6, 10.9], "bonds_at_the_saddle": "C–H 1.44 Å", "log10_prefactor": 13.6}, {"step": "chd* → chd(g)", "rev-vdW-DF2": [3.05, 3.05, -14.5, -8.9, -5.0], "r²SCAN+rVV10": [3.44, 3.44, -18.6, -12.3, -7.9], "optB88-vdW": [2.97, 2.97, -13.6, -8.1, -4.4], "RPBE": [1.6, 1.6, 0.9, 3.8, 5.8], "log10_prefactor": 17.9}], "C6H6*": [{"step": "C6H6* → cyclo[CCHCHCHCHCH]* + H*", "rev-vdW-DF2": [-0.25, 0.43, 9.5, 10.1, 10.5], "r²SCAN+rVV10": [-0.39, 0.34, 10.5, 10.9, 11.1], "optB88-vdW": [-0.13, 0.57, 8.1, 8.9, 9.4], "RPBE": [0.03, 0.72, 6.5, 7.5, 8.3], "bonds_at_the_saddle": "C–H 1.51 Å", "log10_prefactor": 13.9}, {"step": "C6H6* → C6H6(g)", "values": "as above"}]}, "the_precursor_alone": {"about": "One dose and purge of the precursor on the clean face at 400 °C, in rev-vdW-DF2's simulation.", "gases_given_off_less_taken_up_per_nm2": {"C6H6(g)": 120, "H2(g)": 65, "Ru(C6H6)(chd)(g)": -63, "chd(g)": 6.6}, "left_on_each_nm2": {"C2*": 8.5, "CHCHC*": 0.096}, "one_of_its_routes": "Ru(C6H6)(chd)(g) → Ru(s) + 2 C6H6(g) + H2(g)", "steps": [{"step": "Ru(C6H6)(chd)(g) → Ru(C6H6)(chd)*", "values": "as above"}, {"step": "Ru(C6H6)(chd)* → Ru(chd)* + C6H6*", "values": "as above"}, {"step": "Ru(chd)* → Ru(cyclo[CH2CHCHCHCHCH])* + H*", "values": "as above"}, {"step": "Ru(cyclo[CH2CHCHCHCHCH])* → Ru* + cyclo[CH2CHCHCHCHCH]*", "values": "as above"}, {"step": "cyclo[CH2CHCHCHCHCH]* → C6H6* + H*", "values": "as above"}, {"step": "C6H6* → C6H6(g)", "times": "2", "values": "as above"}, {"step": "2 H* → H2*, with no saddle by assumption", "values": "as above"}, {"step": "H2* → H2(g)", "values": "as above"}, {"step": "Ru* → Ru(s)", "values": "as above"}]}, "by_thermodynamics": {"about": "Each reactant's most favourable overall reaction by itself or with the film, whatever its rate, among the calculated solids and this network's gases, by rev-vdW-DF2's free energy at 300 °C.", "Ru(C6H6)(chd)": {"reaction": "Ru(C6H6)(chd)(g) → Ru(s) + 17/2 C(s) + 7/2 CH4(g)", "electronic energy, and free energy at 200, 300 and 400 °C with each gas at 1 bar, in eV": {"rev-vdW-DF2": [-5.39, -7.0, -7.3, -7.58], "r²SCAN+rVV10": [-5.57, -7.17, -7.47, -7.75], "optB88-vdW": [-5.54, -7.15, -7.45, -7.73], "RPBE": [-4.44, -6.05, -6.35, -6.63]}, "agreement": "The functionals agree on the sign at 300 °C, where they differ by up to 1.12 eV, or 16% of its mean size."}, "H2O": "none"}, "decomposition_in_the_gas": {"method": "Single points in Gaussian bases in our DFT code, on PBE0-D3(BJ) structures, for the single steps that a search with the learned potential OrbMol-v2 found likeliest. Saddles have transition-state theory's rates, and bonds that break without one a ceiling, from rejoining at every collision. The rates are for 10 Pa of the vapour in 100 Pa of N2, and are forward ones alone, so less is lost where the products rejoin. Surfaces, chains and routes of several steps aren't counted, and can be far faster. Against 5 measured rates of silanes' and aluminium alkyls' eliminations at high pressure, the rates were off by a mean factor of 18.1 in ωB97M-V, 19.8 in PBE0-D3(BJ) and 86.0 in r²SCAN-D4. As free-energy barriers, in ωB97M-V, 8 differences between them of over 0.2 eV (0.68 on average) were 29% off, and 100% had the right sign. So ωB97M-V missed our pass mark (tenfold, with differences under 50% off and 85% right in sign). No transition metal's rate was checked, nor the slowing at low pressure. These rates aren't in the simulation.", "Ru(C6H6)(chd)": {"fastest_at_400_°C": "Ru(C6H6)(chd) → Ru(chd) + C6H6", "doubts": ["A cyclic diene can pass its hydrogens to the metal and on to another ligand, or lose them as H2, in several steps, which the total lacks.", "Some of these results are doubtful; see the notes after them."], "log10 of a ceiling on the calculated channels' forward rate per second at 200, 300 and 400 °C": {"ωB97M-V": [-14.0, -8.3, -4.3], "PBE0-D3(BJ)": [-14.0, -8.3, -4.3], "r²SCAN-D4": [-15.0, -9.1, -5.0], "ωB97M(2)": [-20.2, -13.4, -8.6], "CCSD(T)": [-17.6, -11.3, -6.8]}, "notes_on_the_results": {"doubts": ["ωB97M-V's energy of Ru(C6H6)(chd) → Ru(chd) + C6H6 is 33 kJ/mol below CCSD(T)'s 338 (both electronic), so the main value is unsure.", "The energy of Ru(C6H6)(chd) → Ru(chd) + C6H6 by ωB97M(2) lies 47 kJ/mol outside the other functionals' 305 to 314 (all electronic). Either side may be wrong."]}}, "H2O": {"fastest_at_400_°C": "H2O → OH + H", "log10 of a ceiling on the calculated channels' forward rate per second at 200, 300 and 400 °C": {"ωB97M-V": [-45.4, -36.0, -29.4], "PBE0-D3(BJ)": [-44.1, -35.0, -28.5], "r²SCAN-D4": [-44.1, -34.9, -28.5], "ωB97M(2)": [-45.7, -36.3, -29.6], "CCSD(T)": [-45.7, -36.3, -29.6]}}}}, "simulated_growth": {"about": "Simulated every 25 °C. Growth is the metal's atoms a nm² in the last cycle, and counts from 0.15. It's unlimited, as in chemical vapour deposition, if it's over 30 or if a dose of the precursor by itself still deposits over a quarter as much after 200 to 1,900 s of it, on the shared steps, which lack any traps or routes that this cycle's add. That deposit may then still be changing, by tenfold or more. What one reactant deposits otherwise is named at about that share, and etching is a net loss of the metal. Such rates assume an endless supply of gas. Self-limited growth needn't be saturated, since the cycle may clear the residues that stop a reactant by itself. A window is where growth is self-limited, the metal's share of the deposit is within 9 at.% of the film's, the precursor doesn't go on depositing with its residues, and no foreign solid is named. One is named only if it's favoured at the end of every dose (in unlimited growth, of the precursor's), among the elements and the incomplete set of compounds, nearly all binary, that were calculated. The face also has to hold over one atom a nm² of each of its foreign elements, even if only in whole ligands, so a solid may be favoured within a window too. Of several, the one that gains most for each of its atoms is named, though another may be more stable. All four functionals put every checked deposition from a halide, a carbonyl or RuO4 too far uphill, by about half of its enthalpy's mean size, so a lack of growth, or etching, may be false even where they agree.", "doubt": "In the model all sites are alike, and each fragment and top has the best place that was found, so on this face every site can act as the step's edge, and the terraces have no paths of their own. As the precursor lands, a ligand already lets go of much of its hold on the metal, so its binding includes that, and its first barriers aren't those of the whole molecule. Whether a search finds such a form is partly chance, and can make similar precursors' binding differ by over 2 eV. The precursor's carbon has no sink in the model's main runs, so any that stays shuts the face, and limits the growth by assumption. A lack of deposition by the precursor alone, or a window's upper end, is therefore no sign that it's stable. In the other limit, if its carbon can also become graphite with no barrier, which may be too easy, the precursor alone first goes on depositing at 300 °C in rev-vdW-DF2. Only bare C atoms and chains become graphite, so any other fragments can jam the face, and delay that by over 100 K. Growth counts as self-limited at 475 to 650 °C in rev-vdW-DF2; 500 to 650 °C in r²SCAN+rVV10; 425 to 650 °C in optB88-vdW; 650 °C in RPBE, though it's unlimited at a lower temperature. Only thresholds tell the two apart, so it may still rise in step with the dose.", "rev-vdW-DF2": {"outcomes": {"50 to 75 °C": "no growth of Ru", "100 to 250 °C": "no growth of Ru, with solid RuO2 favoured", "275 to 300 °C": "self-limited growth", "325 to 350 °C": "unlimited growth", "375 to 450 °C": "unlimited growth, with solid C favoured", "475 to 650 °C": "self-limited growth"}, "°C": [100, 150, 200, 250, 300, 350, 400], "Ru in a cycle": [0, 0, 0, 0, 22, 82, 66], "Ru from the precursor alone, with no sink for its carbon": [0, 0, 0, 0, 0, 0, 0], "Ru from the precursor alone, if its residues can form solids, and its carbon graphite, with no barrier": [0, 0, 0, 0, 1.0, 81, 66], "C left in broken ligands by its first dose": [12, 17, 17, 17, 17, 17, 17], "at_250_°C_where_the_cycles_give_no_growth": {"left_on_each_nm2": {"O*": 13, "CHCHC*": 5.6}, "most_limiting_step": "CHCHC* → CHC* + CH*, in the dose and purge of H2O. Its barrier on the bare face is 1.29 eV. Made ten times faster both ways, it raises the growth a few cycles later from 0.0024 to 5.5, the most of 23 tried that pile up no residue. Over the last 20 of 200 more cycles the mean growth is 5.5 with that haste, and 0.0024 without."}}, "r²SCAN+rVV10": {"outcomes": {"50 to 75 °C": "no growth of Ru", "100 to 300 °C": "no growth of Ru, with solid RuO2 favoured", "325 to 350 °C": "self-limited growth", "375 to 400 °C": "unlimited growth", "425 to 475 °C": "unlimited growth, with solid C favoured", "500 to 650 °C": "self-limited growth"}, "°C": [100, 150, 200, 250, 300, 350, 400], "Ru in a cycle": [0, 0, 0, 0, 0.005, 20, 43], "Ru from the precursor alone, with no sink for its carbon": [0, 0, 0, 0, 0, 0, 0], "Ru from the precursor alone, if its residues can form solids, and its carbon graphite, with no barrier": [0, 0, 0, 0, 0, 0.58, 42], "still_changing_in_the_last_cycle": "75 °C", "earlier_cycles_that_did_grow_where_the_last_doesn't,_if_ten_or_more": {"75 °C": 10}, "C left in broken ligands by its first dose": [9.8, 16, 17, 17, 17, 17, 17], "at_300_°C_where_the_cycles_give_no_growth": {"left_on_each_nm2": {"O*": 13, "CHCHC*": 5.6}, "most_limiting_step": "CHCHC* → CHC* + CH*, in the dose and purge of H2O. Its barrier on the bare face is 1.35 eV. Made ten times faster both ways, it raises the growth a few cycles later from 0.005 to 6.8, the most of 22 tried that pile up no residue. Over the last 20 of 200 more cycles the mean growth is 6.8 with that haste, and 0.005 without."}}, "optB88-vdW": {"outcomes": {"50 to 275 °C": "no growth of Ru, with solid RuO2 favoured", "300 °C": "self-limited growth", "325 to 375 °C": "unlimited growth", "400 °C": "unlimited growth, with solid C favoured", "425 to 650 °C": "self-limited growth"}, "°C": [100, 150, 200, 250, 300, 350, 400], "Ru in a cycle": [0, 0, 0, 0, 13, 53, 32], "Ru from the precursor alone, with no sink for its carbon": [0, 0, 0, 0, 0, 0, 0], "Ru from the precursor alone, if its residues can form solids, and its carbon graphite, with no barrier": [0, 0, 0, 0, 0.17, 51, 31], "still_changing_in_the_last_cycle": "50 °C", "C left in broken ligands by its first dose": [11, 17, 17, 17, 17, 17, 17], "at_275_°C_where_the_cycles_give_no_growth": {"left_on_each_nm2": {"O*": 13, "CHCHC*": 5.6}, "most_limiting_step": "CHCHC* → CHC* + CH*, in the dose and purge of H2O. Its barrier on the bare face is 1.34 eV. Made ten times faster both ways, it raises the growth a few cycles later from 0.013 to 6.7, the most of 28 tried that pile up no residue. Over the last 20 of 200 more cycles the mean growth is 6.7 with that haste, and 0.013 without."}}, "RPBE": {"outcomes": {"50 to 150 °C": "no growth of Ru", "175 to 325 °C": "self-limited growth", "350 to 625 °C": "unlimited growth, with solid C favoured", "650 °C": "self-limited growth"}, "°C": [100, 150, 200, 250, 300, 350, 400], "Ru in a cycle": [0, 0.041, 0.59, 1.1, 7.2, 34, 53], "Ru from the precursor alone, with no sink for its carbon": [0, 0.01, 0.1, 0, 0, 0, 0], "Ru from the precursor alone, if its residues can form solids, and its carbon graphite, with no barrier": [0, 0.01, 3.9, 23, 94, 120], "still_changing_in_the_last_cycle": "175 to 225 °C", "C left in broken ligands by its first dose": [1.5, 1.9, 1.4, 1.4, 4.8, 11, 12], "at_150_°C_where_the_cycles_give_no_growth": {"left_on_each_nm2": {"O*": 3.5, "Ru(cyclo[CH2CHCHCHCHCH])*": 2.1, "CHCHC*": 0.61, "C2*": 0.15}, "most_limiting_step": "None was confirmed. Making Ru(chd)* → Ru* + chd* ten times faster both ways raises the growth a few cycles later from 0.04 to 1.1, the most of 10 tried that pile up no residue, but that gain fades. Over the last 20 of 200 more cycles the mean growth is 0.11 with that haste, and 0.025 without. No other step was followed so long."}}, "rev-vdW-DF2, if every adsorbate crowds every other": {"50 to 250 °C": "no growth of Ru", "275 to 300 °C": "no growth of Ru, with solid C favoured", "325 to 350 °C": "self-limited growth", "375 to 500 °C": "no growth of Ru, with solid RuO2 favoured", "525 °C": "no growth of Ru", "550 °C": "unlimited growth, with solid C favoured", "575 to 650 °C": "self-limited growth"}}, "one_simulated_cycle": {"about": "Cycle 6 of rev-vdW-DF2's simulation at 300 °C, on each nm². Only the largest amounts are given.", "doses": [{"dose": "Ru(C6H6)(chd)", "gases_given_off_less_taken_up": {"C6H6(g)": 36, "Ru(C6H6)(chd)(g)": -22, "H2(g)": 18, "chd(g)": 5.6, "H2O(g)": 2.7, "CO2(g)": 2.3, "CO(g)": 0.086}, "left_after_its_purge": {"O*": 4.8, "CHCHC*": 3.7, "C2*": 1.7}}, {"dose": "H2O", "gases_given_off_less_taken_up": {"H2(g)": 40, "H2O(g)": -36, "CO2(g)": 14}, "left_after_its_purge": {"O*": 12}}]}, "simulated_window_up_to_400_°C": {"rev-vdW-DF2": "275 to 300 °C", "r²SCAN+rVV10": "325 to 350 °C", "optB88-vdW": "300 °C", "RPBE": "175 to 325 °C", "agreement": "All have one, but no temperature is in all of them.", "rev-vdW-DF2, if every adsorbate crowds every other": "325 to 350 °C", "what the precursor's own deposition leaves of each window if its carbon can also become graphite with no barrier": {"rev-vdW-DF2": "275 to 300 °C", "r²SCAN+rVV10": "325 to 350 °C", "optB88-vdW": "300 °C", "RPBE": "175 to 200 °C"}, "caveat": "Within rev-vdW-DF2's window, a long dose of the precursor by itself favours solid C. It might go on decomposing on that solid, which the model can't show, so a real window may end far lower.", "solids_within_a_cycle": "At 300 °C rev-vdW-DF2 favours solid RuO2 after H2O, by 0.13 eV an atom. The model keeps such atoms on top, for another dose to remove, so a real film may be less pure, or that solid."}}